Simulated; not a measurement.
{"formula": "TiCoPdZn", "space_group": "P4mm", "property": "magnetic ordering temperature, exchange couplings and magnons", "method": {"name": "r²SCAN linear response, with a classical Monte Carlo", "program": "The DFT code and UppASD 6.0.2"}, "notes": ["The spins are turned slightly, with all the electrons free to relax, and the energy is mapped on E = −Σ J e·e over pairs of unit vectors, so a positive J favours parallel spins.", "The Curie–Weiss temperature is much rougher than an ordering temperature, and can have the wrong sign where couplings compete.", "A coupling's neighbours are the number of such pairs that an atom of its first site has, on average.", "The remaining notes are on the crystal's structure and ground state.", "r²SCAN puts the magnetic metals Cr, Fe and Co too low in energy beside many of their compounds, so one that has been made can seem unstable, most of all where that element is among its competing phases.", "r²SCAN can give a metal moments that are too large, or that the real one lacks, and can choose the wrong order."], "caution": "Some of these results are doubtful; see the notes after them.", "values": {"curie_temperature_K": 322, "mean_field_temperature_K": 388, "curie_weiss_temperature_K": 388, "model_keeps_the_order": true, "magnon_bandwidth_meV": 310, "spin_wave_stiffness_meV_Å2": 1040, "exchange_stiffness_pJ_per_m": 7.8, "mean_spins_with_what_they_induce_μB": {"Co": 1.02}, "chief_couplings": [{"pair": "Co–Co", "distance_Å": 3.05, "neighbours": 4, "J_meV": 11.2}, {"pair": "Co–Co", "distance_Å": 4.31, "neighbours": 4, "J_meV": -1.6}, {"pair": "Co–Co", "distance_Å": 5.9, "neighbours": 2, "J_meV": 14.3}, {"pair": "Co–Co", "distance_Å": 6.09, "neighbours": 4, "J_meV": 5.0}, {"pair": "Co–Co", "distance_Å": 6.64, "neighbours": 8, "J_meV": 0.47}, {"pair": "Co–Co", "distance_Å": 6.81, "neighbours": 8, "J_meV": 0.22}, {"pair": "Co–Co", "distance_Å": 11.79, "neighbours": 2, "J_meV": 0.9}]}, "structure": {"cell": {"a": 3.047, "c": 5.897}, "sites": [["Ti", "1a", 0, 0, 0], ["Co", "1b", 0.5, 0.5, 0.2288], ["Pd", "1b", 0.5, 0.5, 0.7284], ["Zn", "1a", 0, 0, 0.4656]], "relaxed_in": "r²SCAN", "starting_structure": "a calculated one from the Alexandria database"}, "ground_state": {"method": "r²SCAN", "program": "dft", "energy_above_hull_meV_per_atom": 65, "magnetic_order": "ferromagnetic"}, "notes_on_the_results": {"notes": ["In this calculation it is a metal. The moment on Ti (0.25 μB) counts as induced, and not as a spin. Induced moments are by Hirshfeld's partitioning.", "All of one atom's couplings add up to: Co +100 meV. The model fades them out between 12 and 24 Å, and each sum is of the faded ones, though the chief couplings are given whole.", "In the model this order is stable against every small turn, so no spiral, canting or other order lies lower.", "Moments this small change their size as they turn, which the model leaves out, so the temperatures may be wrong by a factor of two or more.", "The magnons are from linear spin-wave theory without anisotropy. Their stiffness is the geometric mean of three principal values that run from 880 to 1400 meV Å². The higher magnons would be broadened by the electrons' spin flips. The model holds these small moments at a fixed size, so its magnons may be far off.", "The response is on a k-mesh of 1,728 points, with a smearing of 0.1 eV.", "A metal's distant couplings converge slowly. In our test on 142 metals of up to 16 atoms, by the force theorem, a k-mesh 1.5 times as fine, with the couplings faded out by 36 Å, changed the mean-field temperature by a median 1%. It changed those stiffnesses and magnon speeds that we would give as values by a median 3%, and one in ten by over 14%, and it reversed the order's stability against small turns in 9 of the metals."]}, "run_times": {"this_property": ["r²SCAN single point (4 atoms, 294 k-points, spin-polarised, light settings): 5 s on 4 vCPUs (AMD EPYC).", "r²SCAN single point with exchange couplings (4 atoms, 1,728 k-points, spin-polarised): 7.3 min on 4 vCPUs (Intel Xeon).", "UppASD, classical Heisenberg Monte Carlo temperature scan with the model's ground state and spin waves (1 spin and 524 couplings per cell, supercells of some thousands of spins): 7.5 min on 2 vCPUs (AMD EPYC).", "Together these used 44 vCPU-minutes."]}}